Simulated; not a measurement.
{"formula": "PuNi5", "space_group": "P6/mmm", "property": "a calculation that gave no result", "of": {"calculation": "a slab", "settings": {"faces": 3, "most_electrons": 2100, "hybrid_electrons": 1200, "states": true, "thickness": 12, "hybrid": false}, "face": "(1 0 -1 1)", "cut": "2 of 3"}, "method": {"name": "a slab, for the crystal as relaxed in r²SCAN", "program": "dft"}, "notes": ["The remaining notes are on the crystal's structure and ground state.", "A partly filled 5f shell has several states in r²SCAN, and a calculation can end in one that is up to 0.1 eV per atom above the lowest, with another gap and another ranking of the magnetic orders. In our tests, r²SCAN's volumes for metals with moments on plutonium ran from 6% too small to 10% too large.", "The ground state's moments on plutonium are the spins alone, without the orbital moments that spin–orbit coupling brings. The real moments on plutonium, and their order, may be quite different, and in many such metals they vanish.", "DFT can miss strong correlation in the 5f bands of plutonium, so the real states at the Fermi level may be quite different.", "r²SCAN can give a metal moments that are too large, or that the real one lacks, and can choose the wrong order."], "structure": {"cell": {"a": 4.858, "c": 3.911}, "sites": [["Pu", "1a", 0, 0, 0], ["Ni", "2c", "1/3", "2/3", 0], ["Ni", "3g", 0.5, 0, 0.5]], "relaxed_in": "r²SCAN", "starting_structure": "a measured one from the Crystallography Open Database"}, "ground_state": {"method": "r²SCAN", "program": "dft", "energy_above_hull_meV_per_atom": 0, "magnetic_order": "ferrimagnetic"}, "notes_on_the_results": {"notes": ["The slab of (1 0 -1 1) gave no values. A run needed more time or memory than it was given."]}, "run_times": {"this_calculation": ["The learned potential PET-OMat, screening and relaxations of candidate slabs, 3 runs (at most 96 atoms): from 37 s (1 face) to 2.4 min (12 faces) on 16 vCPUs (Intel Xeon), summing to 3.7 min.", "r²SCAN relaxation in a fixed cell, 2 runs (18 atoms, spin-polarised, cell with vacuum): 2.6 min (64 k-points, 4 steps) and 25 min (80 k-points, 5 steps) on 16 vCPUs (Intel Xeon).", "r²SCAN relaxation in a fixed cell, 2 runs (spin-polarised, cell with vacuum, 6 steps): 67 min (24 atoms, 64 k-points) and 4.7 h (48 atoms, 24 k-points) on 32 vCPUs.", "r²SCAN single point, with its SCF unconverged, 2 runs (spin-polarised, cell with vacuum): 16 min (18 atoms, 168 k-points) and 26 min (24 atoms, 144 k-points) on 16 vCPUs.", "r²SCAN single point, with its SCF unconverged, 2 runs (48 atoms, 54 k-points, spin-polarised, cell with vacuum): 36 to 67 min each on 32 vCPUs (AMD EPYC).", "r²SCAN single point, 2 runs (spin-polarised, cell with vacuum): 53 min (24 atoms, 144 k-points) and 69 min (18 atoms, 168 k-points) on 32 vCPUs (Intel Xeon).", "r²SCAN single point, 2 runs (6 atoms, spin-polarised): 2.0 min (2,448 k-points) and 6.4 min (2,688 k-points) on 4 vCPUs (Intel Xeon).", "r²SCAN single point, 2 runs (spin-polarised): 2.5 min (6 atoms, 3,312 k-points) and 5.7 min (18 atoms, 144 k-points, cell with vacuum) on 16 vCPUs.", "r²SCAN relaxation in a fixed cell, with its SCF unconverged, 4 runs (spin-polarised, cell with vacuum): from 33 min (24 atoms, 64 k-points, 4 steps) to 2.0 h (48 atoms, 32 k-points) on 16 vCPUs, summing to 4.8 h.", "r²SCAN relaxation in a fixed cell, out of memory (48 atoms, 32 k-points, spin-polarised, cell with vacuum): 8 s on 32 vCPUs (AMD EPYC).", "r²SCAN single point, out of memory (48 atoms, 54 k-points, spin-polarised, cell with vacuum): 5 s on 32 vCPUs (AMD EPYC).", "Together these used 404 vCPU-hours."]}}